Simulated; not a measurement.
{"series": "Responses to fields and strains: Hf0.5Zr0.5O2 with 2n Al on cation sites, n Ti on cation sites and n anion vacancies, in a cell of 32 formula units, stress-free", "what_changes": "the number n", "about": "These values are gathered from the members' own records, and the series may have further members that aren't given here. A pair of members is compared in the methods that have both. The methods disagree on it if two put it in opposite orders, each by more than any stated margin, and it's otherwise too close to tell if one is within that margin. Signs are counted likewise. A percentage is null where the mean size is within the margin. Agreement between methods doesn't show that they're right.", "quantities": [{"quantity": "the polar phase's mean static permittivity", "methods_and_checks": ["DFT, for one domain at 0 K, from structures that the learned potential PET-MAD proposed. Each functional has its own relaxations. Against measurements, the static permittivity of stress-free cells in r²SCAN+rVV10 had errors of −31 to +145% (8 values) in HfO2 and its alloys and −11 to +27% (6 values) in ZrO2 and its alloys."], "members": [{"member": "n = 0 (Hf16Zr16O64)", "r²SCAN+rVV10": 22.9, "r²SCAN": 23.6, "PBEsol": 24.2, "LDA": 22.7, "HSE06": 22.7}, {"member": "n = 1 (Zr15Hf14Al2TiO63)", "r²SCAN+rVV10": 26.2, "r²SCAN": 27.1, "PBEsol": 27.2, "LDA": 25.3, "HSE06": 26.4}, {"member": "n = 2 (Hf13Zr13Al4Ti2O62)", "note": "In r²SCAN and HSE06 the polar cell lies 25 to 28% of the way from the pure phase to the monoclinic phase, so its piezoelectric constants can be far from an undistorted one's. Of two searches for the stress-free polar phase, before any neutral vacancy was added, the less distorted cell was kept, which lay 20% of the way to another phase or variant. The other, at 33%, was 5 meV per formula unit lower in r²SCAN+rVV10.", "r²SCAN+rVV10": 23.4, "r²SCAN": 24.1, "PBEsol": 25.4, "LDA": 24.8, "HSE06": 24.3}], "agreement": {"margin": 0.3, "all methods": {"on_each_member's_sign": {"agree": 3, "disagree": 0}, "on_each_pair's_order": {"agree": 3, "disagree": 0}}, "r²SCAN against r²SCAN+rVV10": {"on_each_member's_sign": {"agree": 3, "disagree": 0}, "on_each_pair's_order": {"agree": 3, "disagree": 0}, "mean_difference": 0.767, "mean_absolute_difference_as_percent_of_the_mean_size": 3.2, "mean_absolute_difference_in_changes_between_members_as_percent_of_their_mean_size": 6.1}, "PBEsol against r²SCAN+rVV10": {"on_each_member's_sign": {"agree": 3, "disagree": 0}, "on_each_pair's_order": {"agree": 3, "disagree": 0}, "mean_difference": 1.43, "mean_absolute_difference_as_percent_of_the_mean_size": 5.9, "mean_absolute_difference_in_changes_between_members_as_percent_of_their_mean_size": 30.3}, "LDA against r²SCAN+rVV10": {"on_each_member's_sign": {"agree": 3, "disagree": 0}, "on_each_pair's_order": {"agree": 3, "disagree": 0}, "mean_difference": 0.1, "mean_absolute_difference_as_percent_of_the_mean_size": 3.4, "mean_absolute_difference_in_changes_between_members_as_percent_of_their_mean_size": 69.7}, "HSE06 against r²SCAN+rVV10": {"on_each_member's_sign": {"agree": 3, "disagree": 0}, "on_each_pair's_order": {"agree": 3, "disagree": 0}, "mean_difference": 0.3, "mean_absolute_difference_as_percent_of_the_mean_size": 1.8, "mean_absolute_difference_in_changes_between_members_as_percent_of_their_mean_size": 33.3}}}, {"quantity": "the polar phase's e33, in C/m²", "methods_and_checks": ["DFT, for one domain at 0 K, from structures that the learned potential PET-MAD proposed. Each functional has its own relaxations. Signs are for an axis along the polarisation, as counted from the fluorite structure. This quantity wasn't checked against measurements in HfO2 or ZrO2."], "members": [{"member": "n = 0 (Hf16Zr16O64)", "r²SCAN+rVV10": -1.52, "r²SCAN": -1.37, "PBEsol": -1.44, "LDA": -1.61, "HSE06": -1.35}, {"member": "n = 1 (Zr15Hf14Al2TiO63)", "r²SCAN+rVV10": -1.68, "r²SCAN": -1.54, "PBEsol": -1.38, "LDA": -1.4, "HSE06": -1.49}, {"member": "n = 2 (Hf13Zr13Al4Ti2O62)", "note": "In r²SCAN and HSE06 the polar cell lies 25 to 28% of the way from the pure phase to the monoclinic phase, so its piezoelectric constants can be far from an undistorted one's. Of two searches for the stress-free polar phase, before any neutral vacancy was added, the less distorted cell was kept, which lay 20% of the way to another phase or variant. The other, at 33%, was 5 meV per formula unit lower in r²SCAN+rVV10.", "r²SCAN": -2.13, "PBEsol": -2.08, "LDA": -2.0, "HSE06": -2.57}]}, {"quantity": "the polar phase's d33 with its plane clamped, in pm/V", "methods_and_checks": ["DFT, for one domain at 0 K, from structures that the learned potential PET-MAD proposed. Each functional has its own relaxations. Signs are for an axis along the polarisation, as counted from the fluorite structure. This quantity wasn't checked against measurements in HfO2 or ZrO2."], "members": [{"member": "n = 0 (Hf16Zr16O64)", "r²SCAN+rVV10": -3.88, "r²SCAN": -3.48, "PBEsol": -3.82, "LDA": -4.16, "HSE06": -3.32}, {"member": "n = 1 (Zr15Hf14Al2TiO63)", "note": "Its own record lists a doubt. The polar phase's softest strain has a modulus of 48 GPa in r²SCAN+rVV10, 43 GPa in r²SCAN, 52 GPa in PBEsol, 67 GPa in LDA and 40 GPa in HSE06, so the constants d that involve it are uncertain.", "r²SCAN+rVV10": -4.55, "r²SCAN": -4.11, "PBEsol": -3.64, "LDA": -3.5, "HSE06": -3.87}, {"member": "n = 2 (Hf13Zr13Al4Ti2O62)", "note": "In r²SCAN and HSE06 the polar cell lies 25 to 28% of the way from the pure phase to the monoclinic phase, so its piezoelectric constants can be far from an undistorted one's. Of two searches for the stress-free polar phase, before any neutral vacancy was added, the less distorted cell was kept, which lay 20% of the way to another phase or variant. The other, at 33%, was 5 meV per formula unit lower in r²SCAN+rVV10. The polar phase's softest strain has a modulus of 34 GPa in r²SCAN+rVV10, 25 GPa in r²SCAN, 34 GPa in PBEsol, 50 GPa in LDA and 19 GPa in HSE06, so the constants d that involve it are uncertain.", "r²SCAN": -8.11, "PBEsol": -7.08, "LDA": -6.24, "HSE06": -11.13}]}, {"quantity": "the tetragonal phase's mean static permittivity", "methods_and_checks": ["DFT, for one domain at 0 K, from structures that the learned potential PET-MAD proposed. Each functional has its own relaxations. Against measurements, the static permittivity of stress-free cells in r²SCAN+rVV10 had errors of −31 to +145% (8 values) in HfO2 and its alloys and −11 to +27% (6 values) in ZrO2 and its alloys."], "members": [{"member": "n = 0 (Hf16Zr16O64)", "r²SCAN+rVV10": 60.2, "r²SCAN": 77.3, "PBEsol": 63.4, "LDA": 46.2, "HSE06": 62.9}, {"member": "n = 1 (Zr15Hf14Al2TiO63)", "note": "In every method the tetragonal cell has distorted with the cell's own period, and only 47% of the Hf and Zr that could have eight bonds keep them. That can halve its permittivity.", "r²SCAN+rVV10": 30.2, "r²SCAN": 31.6, "PBEsol": 31.7, "LDA": 29.5, "HSE06": 30.6}, {"member": "n = 2 (Hf13Zr13Al4Ti2O62)", "note": "In every method the tetragonal cell has distorted with the cell's own period, and only 62 to 77% of the Hf and Zr that could have eight bonds keep them. That can halve its permittivity.", "r²SCAN+rVV10": 32.5, "r²SCAN": 30.2, "PBEsol": 43.8, "LDA": 34.3, "HSE06": 28.8}], "agreement": {"margin": 0.5, "all methods": {"on_each_member's_sign": {"agree": 3, "disagree": 0}, "on_each_pair's_order": {"agree": 2, "disagree": 1}}, "r²SCAN against r²SCAN+rVV10": {"on_each_member's_sign": {"agree": 3, "disagree": 0}, "on_each_pair's_order": {"agree": 2, "disagree": 1}, "mean_difference": 5.4, "mean_absolute_difference_as_percent_of_the_mean_size": 16.9, "mean_absolute_difference_in_changes_between_members_as_percent_of_their_mean_size": 64.7}, "PBEsol against r²SCAN+rVV10": {"on_each_member's_sign": {"agree": 3, "disagree": 0}, "on_each_pair's_order": {"agree": 3, "disagree": 0}, "mean_difference": 5.33, "mean_absolute_difference_as_percent_of_the_mean_size": 13.0, "mean_absolute_difference_in_changes_between_members_as_percent_of_their_mean_size": 32.7}, "LDA against r²SCAN+rVV10": {"on_each_member's_sign": {"agree": 3, "disagree": 0}, "on_each_pair's_order": {"agree": 3, "disagree": 0}, "mean_difference": -4.3, "mean_absolute_difference_as_percent_of_the_mean_size": 13.4, "mean_absolute_difference_in_changes_between_members_as_percent_of_their_mean_size": 52.7}, "HSE06 against r²SCAN+rVV10": {"on_each_member's_sign": {"agree": 3, "disagree": 0}, "on_each_pair's_order": {"agree": 2, "disagree": 1}, "mean_difference": -0.2, "mean_absolute_difference_as_percent_of_the_mean_size": 5.5, "mean_absolute_difference_in_changes_between_members_as_percent_of_their_mean_size": 21.3}}}, {"quantity": "the monoclinic phase's mean static permittivity", "methods_and_checks": ["DFT, for one domain at 0 K, from structures that the learned potential PET-MAD proposed. Each functional has its own relaxations. Against measurements, the static permittivity of stress-free cells in r²SCAN+rVV10 had errors of −31 to +145% (8 values) in HfO2 and its alloys and −11 to +27% (6 values) in ZrO2 and its alloys."], "members": [{"member": "n = 0 (Hf16Zr16O64)", "r²SCAN+rVV10": 18.5, "r²SCAN": 18.8, "PBEsol": 19.4, "LDA": 18.5, "HSE06": 18.1}, {"member": "n = 1 (Zr15Hf14Al2TiO63)", "r²SCAN+rVV10": 19.0, "r²SCAN": 19.3, "PBEsol": 19.9, "LDA": 18.7, "HSE06": 18.6}, {"member": "n = 2 (Hf13Zr13Al4Ti2O62)", "r²SCAN+rVV10": 18.6, "r²SCAN": 19.0, "PBEsol": 19.2, "LDA": 18.3, "HSE06": 18.4}], "agreement": {"margin": 0.2, "all methods": {"on_each_member's_sign": {"agree": 3, "disagree": 0}, "on_each_pair's_order": {"agree": 0, "disagree": 0, "too_close_to_tell": 3}}, "r²SCAN against r²SCAN+rVV10": {"on_each_member's_sign": {"agree": 3, "disagree": 0}, "on_each_pair's_order": {"agree": 2, "disagree": 0, "too_close_to_tell": 1}, "mean_difference": 0.333, "mean_absolute_difference_as_percent_of_the_mean_size": 1.8, "mean_absolute_difference_in_changes_between_members_as_percent_of_their_mean_size": 20.0}, "PBEsol against r²SCAN+rVV10": {"on_each_member's_sign": {"agree": 3, "disagree": 0}, "on_each_pair's_order": {"agree": 2, "disagree": 0, "too_close_to_tell": 1}, "mean_difference": 0.8, "mean_absolute_difference_as_percent_of_the_mean_size": 4.3, "mean_absolute_difference_in_changes_between_members_as_percent_of_their_mean_size": 60.0}, "LDA against r²SCAN+rVV10": {"on_each_member's_sign": {"agree": 3, "disagree": 0}, "on_each_pair's_order": {"agree": 1, "disagree": 0, "too_close_to_tell": 2}, "mean_difference": -0.2, "mean_absolute_difference_as_percent_of_the_mean_size": 1.1, "mean_absolute_difference_in_changes_between_members_as_percent_of_their_mean_size": 60.0}, "HSE06 against r²SCAN+rVV10": {"on_each_member's_sign": {"agree": 3, "disagree": 0}, "on_each_pair's_order": {"agree": 1, "disagree": 0, "too_close_to_tell": 2}, "mean_difference": -0.333, "mean_absolute_difference_as_percent_of_the_mean_size": 1.8, "mean_absolute_difference_in_changes_between_members_as_percent_of_their_mean_size": 40.0}}}]}